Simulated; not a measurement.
{"material": "amorphous SiO₂/largely crystalline HfO₂ with an oxide layer of Bi", "family": "dipole layers between amorphous silica and largely crystalline hafnia", "design": {"dopant": "Bi", "codopant": null, "share": 50}, "added_cations_1e14_per_cm2": {"Bi": 7.26}, "method": "Learned potentials made this structure. NEP89 quenched the two films, and PET-MAD relaxed them, and then, with every mass set to 25 u, melted the middle of the stack at 5000 K, held it at 3200 K for 4.5 ps, cooled it to 1400 K in 9 ps and then to 100 K, and relaxed it. r²SCAN at 500 eV (PAW, Γ point, dipole correction) then relaxed it for up to 12 steps, towards 0.12 eV/Å. Atoms tagged 0 stayed where the potentials put them, and those tagged 2 moved as one body. The undoped stacks' and crystalline oxides' values were calculated beforehand in the DFT code, with the same PAW files. A threshold shift is the vacuum step of a blank, which is the same stack with a layer of HfO₂, less this stack's.", "check_against_measurements": "This method missed its check: for six elements, differences between mean shifts were 0.32 V off, where 0.25 was allowed and predicting no change gives 0.44. That supports a large change's direction, and not its size. The other quantities are unchecked. No measured shift was compared for Bi.", "limits": "There is no silicon channel, gate metal or fixed charge, and the layer was put at the interface by hand. The potentials have no explicit long-range electrostatics. PET-MAD's energies favour large dipoles more than r²SCAN's do, so it probably exaggerates differences between layers. The slab's free faces can set its gap. The melt's height is fixed by an assumed volume for each oxide, which the added thickness mostly repeats.", "note": "This is one small glass. Its step scatters from glass to glass by 0.6 to 1.2 V, depending on the layer, so only the mean of many is a prediction. A state's shares are as the DFT code divides it among the atoms, and another division would give other shares.", "zero_of_the_shifts": "The blank only adds HfO₂ to HfO₂, which should shift nothing, yet its vacuum step lies 0.26 ± 0.05 V from that of the stack with no layer, for an unknown cause. So the zero of these shifts is unsure by about that much, and those from the blank were mostly more negative than the measured ones.", "threshold_shift_of_all_cells_V": {"mean": -0.673, "standard_error": 0.064, "cells": 128, "mean_from_the_stack_with_no_layer": -0.408}, "r2SCAN": {"vacuum_step_hafnia_less_silica_eV": -0.439, "slab_gap_eV": 3.228, "highest_filled_state_shares": {"O": 0.95, "Si": 0.0, "Hf": 0.05, "Bi": 0.0}, "lowest_empty_state_shares": {"O": 0.44, "Si": 0.0, "Hf": 0.08, "Bi": 0.48}, "threshold_shift_V": -1.086, "largest_force_left_eV_per_angstrom": 0.399, "dopants": {"Bi": {"effective_coordination_number": 3.41, "oxygen_bond_angstrom": 2.162, "share_of_its_oxygens_on_Si": 0.27, "share_of_its_oxygens_on_Hf": 0.64}}, "Si_O_Si_bridges": 44, "oxygens_on_one_Si": 8, "O_O_bonds": 0}, "structure_from_the_learned_potentials": {"cell_angstrom": [10.5, 10.5, 30.0], "elements": "O Si Si O O O Si O O O O Si O Si Si O Si Si O O O Si Si O O O O O O O O O Si O O O Si Si O O O Si O O O O Si O Si O Si O O O O Si O O Si Si O O Si Si O O Si O Si O O O Hf O O Hf O O Hf O O O Hf Hf Hf O O Hf O O Hf O O Hf O O O Hf O O O O O O Hf Hf O O O O O O O O O O O Hf Hf O O O O O O Hf Hf O O Hf O O Hf Hf Hf O O O O Hf O Hf Hf Hf O O O Bi O O Bi Bi O O O Bi O O O O Bi Bi Bi Bi", "tags": "11011110011110101111101110110111100101000000001100000110011111001001000012212211222112212211122211111112211121121222122111212212221122222111122111111111111111111111", "positions_angstrom": [[1.532, 2.473, 9.638], [1.715, 7.964, 9.51], [0.545, 3.571, 8.995], [0.715, 2.576, 12.073], [0.097, 4.658, 10.145], [8.5, 2.891, 11.946], [4.718, 2.511, 11.755], [4.433, 6.752, 5.408], [5.133, 9.379, 5.904], [8.374, 9.252, 10.636], [4.856, 5.491, 9.644], [10.11, 6.12, 10.69], [7.152, 0.302, 12.312], [8.955, 9.348, 7.045], [5.124, 8.489, 13.392], [5.259, 4.156, 5.464], [9.004, 5.583, 13.519], [7.573, 9.255, 12.084], [0.75, 5.731, 16.283], [5.073, 2.035, 10.221], [7.671, 5.25, 12.622], [8.358, 6.497, 8.298], [3.525, 9.899, 11.258], [5.888, 3.506, 12.219], [3.242, 3.204, 11.633], [4.256, 7.725, 7.846], [8.766, 6.465, 9.862], [10.03, 6.11, 12.316], [6.817, 6.023, 8.222], [4.658, 1.397, 12.931], [8.649, 8.821, 13.24], [6.295, 8.27, 12.248], [5.706, 0.679, 9.585], [9.848, 2.943, 8.021], [9.446, 10.3, 8.259], [3.778, 9.1, 12.649], [4.066, 5.213, 5.842], [2.012, 2.242, 11.174], [5.896, 3.523, 7.874], [5.955, 1.586, 5.949], [10.474, 4.151, 5.732], [6.244, 3.152, 6.329], [1.408, 8.662, 8.082], [2.59, 8.597, 5.841], [10.284, 9.016, 6.119], [8.441, 7.936, 7.619], [7.325, 3.98, 11.686], [9.751, 0.987, 10.626], [6.064, 0.06, 6.563], [7.864, 3.404, 6.142], [1.165, 8.214, 6.549], [2.559, 4.74, 5.395], [1.379, 4.453, 7.898], [7.319, 0.85, 9.58], [2.56, 0.72, 11.397], [1.242, 4.994, 6.346], [0.971, 6.608, 6.378], [2.5, 6.561, 9.395], [9.742, 1.87, 12.027], [8.736, 0.093, 9.726], [4.939, 10.057, 10.486], [7.152, 4.213, 10.096], [9.262, 3.897, 6.806], [3.867, 6.323, 8.635], [2.566, 8.978, 10.369], [5.434, 0.229, 8.062], [4.122, 8.143, 6.247], [0.459, 7.486, 10.4], [6.134, 4.733, 8.936], [9.126, 5.378, 7.448], [7.634, 10.082, 6.406], [3.843, 5.244, 7.441], [8.823, 8.463, 15.77], [5.556, 7.673, 22.789], [5.555, 10.396, 22.595], [0.46, 2.435, 18.7], [9.056, 7.673, 22.787], [7.308, 5.187, 24.55], [0.138, 7.624, 19.324], [5.452, 1.089, 18.928], [9.058, 10.396, 22.596], [0.305, 2.746, 24.6], [9.056, 3.894, 24.177], [8.953, 4.943, 20.49], [3.754, 2.246, 19.06], [3.805, 5.187, 24.55], [9.054, 2.422, 22.787], [10.186, 4.142, 16.141], [3.805, 7.995, 24.602], [7.305, 2.745, 24.605], [9.207, 10.356, 20.527], [0.35, 1.121, 20.911], [7.315, 3.836, 20.283], [9.057, 9.143, 24.179], [0.306, 7.995, 24.602], [0.307, 10.438, 24.552], [10.202, 8.367, 17.274], [2.03, 4.976, 20.38], [4.117, 3.756, 20.336], [3.701, 9.11, 20.539], [7.305, 6.398, 20.94], [5.975, 8.751, 19.374], [8.732, 8.684, 19.565], [0.305, 5.188, 24.55], [2.056, 3.893, 24.177], [7.315, 7.36, 18.895], [3.786, 6.256, 20.858], [3.599, 5.508, 16.142], [7.306, 10.436, 24.552], [3.724, 1.089, 20.927], [1.818, 6.378, 19.017], [9.058, 5.147, 22.593], [0.056, 3.785, 20.164], [2.057, 10.396, 22.595], [5.556, 5.147, 22.594], [5.556, 2.422, 22.79], [7.349, 0.622, 20.924], [5.556, 3.894, 24.177], [7.305, 6.558, 23.076], [4.207, 2.569, 17.14], [5.757, 5.979, 18.73], [0.262, 6.257, 20.978], [2.056, 2.421, 22.787], [5.672, 9.562, 14.484], [3.806, 2.746, 24.603], [3.806, 1.307, 23.078], [5.689, 4.969, 20.473], [7.306, 7.995, 24.604], [2.055, 5.147, 22.594], [2.056, 9.143, 24.178], [2.739, 8.259, 16.394], [1.756, 8.961, 18.79], [0.305, 6.557, 23.076], [5.557, 9.143, 24.179], [0.304, 1.307, 23.077], [2.056, 7.673, 22.786], [3.806, 10.437, 24.553], [9.103, 6.166, 18.898], [5.451, 3.917, 14.959], [2.002, 10.242, 20.465], [7.446, 7.697, 16.945], [7.305, 1.307, 23.078], [3.805, 6.558, 23.076], [5.464, 10.339, 20.45], [8.702, 6.626, 14.705], [4.735, 7.088, 14.095], [2.137, 3.602, 18.898], [3.456, 3.406, 15.482], [9.579, 4.234, 14.242], [0.353, 9.033, 20.809], [5.701, 5.873, 15.636], [7.753, 1.384, 17.569], [8.269, 10.414, 16.07], [9.447, 0.871, 18.72], [2.041, 1.052, 18.831], [3.758, 7.578, 19.01], [9.768, 0.87, 13.295], [0.304, 8.885, 14.848], [0.942, 2.753, 16.666], [9.086, 3.27, 17.594], [2.149, 6.77, 15.106], [6.388, 0.987, 14.108], [1.314, 9.732, 16.814], [0.116, 9.482, 12.89]]}, "structure_after_r2SCAN": {"cell_angstrom": [10.5, 10.5, 30.0], "elements": "O Si Si O O O Si O O O O Si O Si Si O Si Si O O O Si Si O O O O O O O O O Si O O O Si Si O O O Si O O O O Si O Si O Si O O O O Si O O Si Si O O Si Si O O Si O Si O O O Hf O O Hf O O Hf O O O Hf Hf Hf O O Hf O O Hf O O Hf O O O Hf O O O O O O Hf Hf O O O O O O O O O O O Hf Hf O O O O O O Hf Hf O O Hf O O Hf Hf Hf O O O O Hf O Hf Hf Hf O O O Bi O O Bi Bi O O O Bi O O O O Bi Bi Bi Bi", "tags": "11011110011110101111101110110111100101000000001100000110011111001001000012212211222112212211122211111112211121121222122111212212221122222111122111111111111111111111", "positions_angstrom": [[1.546, 2.49, 9.642], [1.702, 7.959, 9.509], [0.545, 3.571, 8.995], [0.674, 2.622, 12.057], [0.078, 4.643, 10.121], [8.453, 2.898, 11.952], [4.7, 2.531, 11.764], [4.433, 6.752, 5.408], [5.133, 9.379, 5.904], [8.394, 9.297, 10.586], [4.857, 5.494, 9.639], [10.1, 6.091, 10.681], [7.107, 0.308, 12.267], [8.955, 9.348, 7.045], [5.141, 8.417, 13.272], [5.259, 4.156, 5.464], [9.028, 5.52, 13.502], [7.545, 9.276, 12.011], [1.034, 5.616, 15.91], [5.051, 2.055, 10.226], [7.671, 5.266, 12.606], [8.358, 6.497, 8.298], [3.484, 9.914, 11.251], [5.82, 3.606, 12.154], [3.214, 3.217, 11.648], [4.256, 7.725, 7.846], [8.756, 6.463, 9.863], [10.072, 5.996, 12.296], [6.817, 6.023, 8.222], [4.641, 1.468, 12.975], [8.638, 8.826, 13.135], [6.279, 8.276, 12.081], [5.679, 0.704, 9.582], [9.848, 2.943, 8.021], [9.446, 10.3, 8.259], [3.768, 9.075, 12.606], [4.066, 5.213, 5.842], [1.986, 2.263, 11.191], [5.896, 3.523, 7.874], [5.955, 1.586, 5.949], [10.474, 4.151, 5.732], [6.244, 3.152, 6.329], [1.408, 8.662, 8.082], [2.59, 8.597, 5.841], [10.284, 9.016, 6.119], [8.441, 7.936, 7.619], [7.294, 4.002, 11.677], [9.727, 1.08, 10.552], [6.064, 0.06, 6.563], [7.864, 3.404, 6.142], [1.165, 8.214, 6.549], [2.559, 4.74, 5.395], [1.379, 4.453, 7.898], [7.292, 0.875, 9.554], [2.516, 0.732, 11.43], [1.242, 4.994, 6.346], [0.971, 6.608, 6.378], [2.505, 6.569, 9.396], [9.71, 1.898, 11.996], [8.721, 0.146, 9.693], [4.88, 10.088, 10.455], [7.165, 4.208, 10.075], [9.262, 3.897, 6.806], [3.867, 6.323, 8.635], [2.496, 9.012, 10.37], [5.434, 0.229, 8.062], [4.122, 8.143, 6.247], [0.45, 7.453, 10.385], [6.134, 4.733, 8.936], [9.126, 5.378, 7.448], [7.634, 10.082, 6.406], [3.843, 5.244, 7.441], [8.892, 8.522, 15.478], [5.821, 7.442, 22.263], [5.82, 10.165, 22.07], [0.634, 2.227, 18.512], [9.32, 7.442, 22.262], [7.572, 4.956, 24.024], [0.404, 7.437, 18.823], [5.791, 0.865, 18.378], [9.323, 10.165, 22.07], [0.57, 2.515, 24.074], [9.32, 3.663, 23.651], [9.27, 4.628, 19.832], [3.942, 2.01, 18.531], [4.069, 4.956, 24.025], [9.318, 2.191, 22.262], [10.28, 4.196, 16.177], [4.07, 7.764, 24.077], [7.57, 2.514, 24.08], [9.432, 10.131, 20.02], [0.594, 0.915, 20.36], [7.553, 3.538, 19.829], [9.322, 8.912, 23.653], [0.571, 7.764, 24.076], [0.571, 10.207, 24.027], [10.348, 8.411, 16.905], [2.309, 4.766, 19.911], [4.404, 3.536, 19.751], [3.946, 8.884, 20.041], [7.617, 6.1, 20.387], [6.24, 8.47, 19.062], [8.977, 8.422, 19.187], [0.569, 4.957, 24.025], [2.321, 3.662, 23.651], [7.583, 7.146, 18.471], [4.095, 6.044, 20.34], [3.801, 5.351, 15.81], [7.57, 10.205, 24.027], [4.009, 0.877, 20.364], [2.102, 6.186, 18.552], [9.322, 4.916, 22.067], [0.496, 3.562, 20.061], [2.321, 10.165, 22.07], [5.821, 4.916, 22.068], [5.821, 2.191, 22.264], [7.586, 0.426, 20.414], [5.821, 3.663, 23.652], [7.57, 6.327, 22.551], [4.262, 2.051, 16.545], [6.102, 5.671, 18.148], [0.478, 6.07, 20.431], [2.321, 2.19, 22.262], [5.707, 9.429, 14.399], [4.071, 2.515, 24.077], [4.07, 1.076, 22.553], [5.983, 4.721, 19.958], [7.571, 7.764, 24.078], [2.32, 4.916, 22.068], [2.321, 8.912, 23.652], [2.933, 8.129, 15.825], [2.049, 8.734, 18.272], [0.57, 6.326, 22.55], [5.821, 8.912, 23.653], [0.569, 1.076, 22.552], [2.32, 7.442, 22.26], [4.07, 10.206, 24.028], [9.405, 6.009, 18.275], [5.693, 3.732, 14.844], [2.267, 10.001, 19.952], [7.516, 7.709, 16.589], [7.57, 1.076, 22.553], [4.07, 6.327, 22.55], [5.722, 10.113, 19.979], [8.799, 6.652, 14.59], [4.821, 6.958, 13.868], [2.355, 3.368, 18.43], [3.658, 3.264, 15.034], [9.457, 4.183, 14.327], [0.62, 8.848, 20.298], [5.906, 5.733, 15.431], [7.76, 1.428, 17.374], [8.119, 10.439, 15.807], [9.536, 0.73, 18.28], [2.269, 0.816, 18.345], [3.995, 7.363, 18.504], [9.76, 0.829, 13.191], [0.404, 8.832, 14.503], [0.805, 2.596, 16.388], [9.506, 3.489, 17.989], [2.411, 6.563, 14.637], [6.446, 0.869, 14.177], [1.57, 9.62, 16.328], [0.103, 9.48, 12.605]]}, "run_times": ["melt and quench of 2 cells with the learned potential PET-MAD, 64 runs (164 atoms): 2,056 to 6,137 s each on 4 vCPUs (AMD EPYC, Intel Xeon).", "r²SCAN relaxation, 128 runs (164 atoms): 102 to 1,683 s each on 16 vCPUs (AMD EPYC, Intel Xeon).", "HSE06 single point, 4 runs (164 atoms): 392 to 1,036 s each on 16 vCPUs (AMD EPYC, Intel Xeon)."]}